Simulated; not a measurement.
{"formula": "BiTa3O9", "space_group": "P2_1/m", "property": "shifts of the vibrations at Γ with pressure", "method": {"name": "harmonic modes at Γ, from force constants by perturbation theory in r²SCAN, in cells with 2% less and more volume, with the shape and atoms relaxed", "program": "The DFT code, with our own scripts for the modes and their slopes", "known_error": "In our tests on 14 insulators without moments, half of 62 measured slopes, all under 10 cm⁻¹ per GPa, were met within 0.4, and nine in ten within 1.1."}, "notes": ["A Grüneisen parameter is −d ln ν/d ln V, and a slope is that times the frequency over the bulk modulus, both at zero pressure and 0 K.", "A line whose frequency is imaginary or zero is given no shift.", "Under 50 cm⁻¹ neither a Grüneisen parameter nor a slope counts as a value, since a small error in the forces can change them much.", "In our tests, two codes' Grüneisen parameters differed by up to 0.15 for lines above 170 cm⁻¹, and mostly by up to 0.4 for those from 90 to 150, and none under 90 was compared. For a line near 90 cm⁻¹ that pressure softens fast, they were −5.9 and −4.4.", "Polar modes are taken at their transverse frequencies.", "The cell's angles change too, so the axes' changes needn't add up to the volume's.", "A negative frequency is an imaginary one.", "The vibrations are calculated without spin–orbit coupling, which can shift them with such heavy atoms.", "The remaining notes are on the crystal's structure and ground state.", "With spin–orbit coupling a gap in r²SCAN is usually too narrow, so it needn't be nearer the real one than the gap without."], "caution": "Some of these results are doubtful; see the notes after them.", "values": {"highest_mode_slope_cm-1_per_GPa": null, "highest_mode_gruneisen_parameter": null, "least_gruneisen_parameter_of_modes_from_50_cm-1": null, "modes": [{"frequency_cm-1": -64, "symmetry": "Au", "allowed_in": "infrared", "gruneisen_parameter": null, "slope_cm-1_per_GPa": null, "kinetic_energy_and_motion": "Ta 79%, O 19%"}, {"frequency_cm-1": -25, "symmetry": "Au", "allowed_in": "infrared", "gruneisen_parameter": null, "slope_cm-1_per_GPa": null, "kinetic_energy_and_motion": "Bi 60%, Ta 28%"}, {"frequency_cm-1": 49, "symmetry": "Bu", "allowed_in": "infrared", "gruneisen_parameter": null, "slope_cm-1_per_GPa": null, "kinetic_energy_and_motion": "Bi 67%, O 22%"}, {"frequency_cm-1": 57, "symmetry": "Ag", "allowed_in": "Raman", "gruneisen_parameter": null, "slope_cm-1_per_GPa": null, "kinetic_energy_and_motion": "Bi 93%"}, {"frequency_cm-1": 63, "symmetry": "Au", "allowed_in": "infrared", "gruneisen_parameter": null, "slope_cm-1_per_GPa": null, "kinetic_energy_and_motion": "Ta 90%"}, {"frequency_cm-1": 71, "symmetry": "Ag", "allowed_in": "Raman", "gruneisen_parameter": null, "slope_cm-1_per_GPa": null, "kinetic_energy_and_motion": "Bi 96%"}, {"frequency_cm-1": 73, "symmetry": "Bg", "allowed_in": "Raman", "gruneisen_parameter": null, "slope_cm-1_per_GPa": null, "kinetic_energy_and_motion": "Ta 96%"}, {"frequency_cm-1": 86, "symmetry": "Bu", "allowed_in": "infrared", "gruneisen_parameter": null, "slope_cm-1_per_GPa": null, "kinetic_energy_and_motion": "Bi 66%, O 17%, Ta 17%"}, {"frequency_cm-1": 88, "symmetry": "Au", "allowed_in": "infrared", "gruneisen_parameter": null, "slope_cm-1_per_GPa": null, "kinetic_energy_and_motion": "Ta 82%"}, {"frequency_cm-1": 100, "symmetry": "Bg", "allowed_in": "Raman", "gruneisen_parameter": null, "slope_cm-1_per_GPa": null, "kinetic_energy_and_motion": "Bi 74%, Ta 20%"}, {"frequency_cm-1": 114, "symmetry": "Au", "allowed_in": "infrared", "gruneisen_parameter": null, "slope_cm-1_per_GPa": null, "kinetic_energy_and_motion": "Ta 60%, O 33%"}, {"frequency_cm-1": 135, "symmetry": "Ag", "allowed_in": "Raman", "gruneisen_parameter": null, "slope_cm-1_per_GPa": null, "kinetic_energy_and_motion": "Ta 71%, O 27%"}, {"frequency_cm-1": 141, "symmetry": "Bu", "allowed_in": "infrared", "gruneisen_parameter": null, "slope_cm-1_per_GPa": null, "kinetic_energy_and_motion": "Ta 60%, O 38%"}, {"frequency_cm-1": 148, "symmetry": "Bg", "allowed_in": "Raman", "gruneisen_parameter": null, "slope_cm-1_per_GPa": null, "kinetic_energy_and_motion": "Ta 89%"}, {"frequency_cm-1": 149, "symmetry": "Bu", "allowed_in": "infrared", "gruneisen_parameter": null, "slope_cm-1_per_GPa": null, "kinetic_energy_and_motion": "Ta 68%, O 28%"}, {"frequency_cm-1": 167, "symmetry": "Bu", "allowed_in": "infrared", "gruneisen_parameter": null, "slope_cm-1_per_GPa": null, "kinetic_energy_and_motion": "O 50%, Ta 49%"}, {"frequency_cm-1": 167, "symmetry": "Ag", "allowed_in": "Raman", "gruneisen_parameter": null, "slope_cm-1_per_GPa": null, "kinetic_energy_and_motion": "Ta 58%, O 41%"}, {"frequency_cm-1": 168, "symmetry": "Au", "allowed_in": "infrared", "gruneisen_parameter": null, "slope_cm-1_per_GPa": null, "kinetic_energy_and_motion": "Ta 70%, O 28%"}, {"frequency_cm-1": 186, "symmetry": "Ag", "allowed_in": "Raman", "gruneisen_parameter": null, "slope_cm-1_per_GPa": null, "kinetic_energy_and_motion": "O 60%, Ta 39%"}, {"frequency_cm-1": 189, "symmetry": "Bg", "allowed_in": "Raman", "gruneisen_parameter": null, "slope_cm-1_per_GPa": null, "kinetic_energy_and_motion": "Ta 55%, O 26%, Bi 19%"}, {"frequency_cm-1": 197, "symmetry": "Bu", "allowed_in": "infrared", "gruneisen_parameter": null, "slope_cm-1_per_GPa": null, "kinetic_energy_and_motion": "O 73%, Ta 27%"}, {"frequency_cm-1": 197, "symmetry": "Au", "allowed_in": "infrared", "gruneisen_parameter": null, "slope_cm-1_per_GPa": null, "kinetic_energy_and_motion": "O 54%, Ta 46%"}, {"frequency_cm-1": 209, "symmetry": "Ag", "allowed_in": "Raman", "gruneisen_parameter": null, "slope_cm-1_per_GPa": null, "kinetic_energy_and_motion": "O 77%, Ta 21%"}, {"frequency_cm-1": 212, "symmetry": "Bu", "allowed_in": "infrared", "gruneisen_parameter": null, "slope_cm-1_per_GPa": null, "kinetic_energy_and_motion": "Ta 64%, O 35%"}, {"frequency_cm-1": 224, "symmetry": "Au", "allowed_in": "infrared", "gruneisen_parameter": null, "slope_cm-1_per_GPa": null, "kinetic_energy_and_motion": "O 85%, Ta 15%"}, {"frequency_cm-1": 227, "symmetry": "Bu", "allowed_in": "infrared", "gruneisen_parameter": null, "slope_cm-1_per_GPa": null, "kinetic_energy_and_motion": "O 86%"}, {"frequency_cm-1": 241, "symmetry": "Ag", "allowed_in": "Raman", "gruneisen_parameter": null, "slope_cm-1_per_GPa": null, "kinetic_energy_and_motion": "O 64%, Ta 34%"}, {"frequency_cm-1": 244, "symmetry": "Bu", "allowed_in": "infrared", "gruneisen_parameter": null, "slope_cm-1_per_GPa": null, "kinetic_energy_and_motion": "O 90%"}, {"frequency_cm-1": 247, "symmetry": "Bg", "allowed_in": "Raman", "gruneisen_parameter": null, "slope_cm-1_per_GPa": null, "kinetic_energy_and_motion": "O 82%, Ta 18%"}, {"frequency_cm-1": 267, "symmetry": "Ag", "allowed_in": "Raman", "gruneisen_parameter": null, "slope_cm-1_per_GPa": null, "kinetic_energy_and_motion": "O 89%"}, {"frequency_cm-1": 281, "symmetry": "Au", "allowed_in": "infrared", "gruneisen_parameter": null, "slope_cm-1_per_GPa": null, "kinetic_energy_and_motion": "O 96%"}, {"frequency_cm-1": 284, "symmetry": "Bg", "allowed_in": "Raman", "gruneisen_parameter": null, "slope_cm-1_per_GPa": null, "kinetic_energy_and_motion": "O 97%"}, {"frequency_cm-1": 291, "symmetry": "Bu", "allowed_in": "infrared", "gruneisen_parameter": null, "slope_cm-1_per_GPa": null, "kinetic_energy_and_motion": "O 66%, Ta 32%"}, {"frequency_cm-1": 296, "symmetry": "Ag", "allowed_in": "Raman", "gruneisen_parameter": null, "slope_cm-1_per_GPa": null, "kinetic_energy_and_motion": "O 78%, Ta 20%"}, {"frequency_cm-1": 302, "symmetry": "Bu", "allowed_in": "infrared", "gruneisen_parameter": null, "slope_cm-1_per_GPa": null, "kinetic_energy_and_motion": "O 68%, Ta 29%"}, {"frequency_cm-1": 306, "symmetry": "Ag", "allowed_in": "Raman", "gruneisen_parameter": null, "slope_cm-1_per_GPa": null, "kinetic_energy_and_motion": "O 98%"}, {"frequency_cm-1": 311, "symmetry": "Au", "allowed_in": "infrared", "gruneisen_parameter": null, "slope_cm-1_per_GPa": null, "kinetic_energy_and_motion": "O 77%, Ta 23%; stretches Ta–O"}, {"frequency_cm-1": 315, "symmetry": "Bu", "allowed_in": "infrared", "gruneisen_parameter": null, "slope_cm-1_per_GPa": null, "kinetic_energy_and_motion": "O 83%, Ta 17%"}, {"frequency_cm-1": 318, "symmetry": "Bg", "allowed_in": "Raman", "gruneisen_parameter": null, "slope_cm-1_per_GPa": null, "kinetic_energy_and_motion": "O 96%"}, {"frequency_cm-1": 334, "symmetry": "Ag", "allowed_in": "Raman", "gruneisen_parameter": null, "slope_cm-1_per_GPa": null, "kinetic_energy_and_motion": "O 86%"}, {"frequency_cm-1": 339, "symmetry": "Au", "allowed_in": "infrared", "gruneisen_parameter": null, "slope_cm-1_per_GPa": null, "kinetic_energy_and_motion": "O 74%, Ta 26%"}, {"frequency_cm-1": 340, "symmetry": "Bu", "allowed_in": "infrared", "gruneisen_parameter": null, "slope_cm-1_per_GPa": null, "kinetic_energy_and_motion": "O 97%"}, {"frequency_cm-1": 352, "symmetry": "Bg", "allowed_in": "Raman", "gruneisen_parameter": null, "slope_cm-1_per_GPa": null, "kinetic_energy_and_motion": "O 96%"}, {"frequency_cm-1": 356, "symmetry": "Bu", "allowed_in": "infrared", "gruneisen_parameter": null, "slope_cm-1_per_GPa": null, "kinetic_energy_and_motion": "O 84%, Ta 16%"}, {"frequency_cm-1": 360, "symmetry": "Au", "allowed_in": "infrared", "gruneisen_parameter": null, "slope_cm-1_per_GPa": null, "kinetic_energy_and_motion": "O 96%; stretches Ta–O"}, {"frequency_cm-1": 361, "symmetry": "Ag", "allowed_in": "Raman", "gruneisen_parameter": null, "slope_cm-1_per_GPa": null, "kinetic_energy_and_motion": "O 95%"}, {"frequency_cm-1": 366, "symmetry": "Bu", "allowed_in": "infrared", "gruneisen_parameter": null, "slope_cm-1_per_GPa": null, "kinetic_energy_and_motion": "O 78%, Ta 20%"}, {"frequency_cm-1": 374, "symmetry": "Ag", "allowed_in": "Raman", "gruneisen_parameter": null, "slope_cm-1_per_GPa": null, "kinetic_energy_and_motion": "O 97%"}, {"frequency_cm-1": 407, "symmetry": "Bg", "allowed_in": "Raman", "gruneisen_parameter": null, "slope_cm-1_per_GPa": null, "kinetic_energy_and_motion": "O 96%"}, {"frequency_cm-1": 411, "symmetry": "Ag", "allowed_in": "Raman", "gruneisen_parameter": null, "slope_cm-1_per_GPa": null, "kinetic_energy_and_motion": "O 98%"}, {"frequency_cm-1": 425, "symmetry": "Bu", "allowed_in": "infrared", "gruneisen_parameter": null, "slope_cm-1_per_GPa": null, "kinetic_energy_and_motion": "O 80%, Ta 20%"}, {"frequency_cm-1": 436, "symmetry": "Ag", "allowed_in": "Raman", "gruneisen_parameter": null, "slope_cm-1_per_GPa": null, "kinetic_energy_and_motion": "O 99%"}, {"frequency_cm-1": 439, "symmetry": "Bg", "allowed_in": "Raman", "gruneisen_parameter": null, "slope_cm-1_per_GPa": null, "kinetic_energy_and_motion": "O 100%; stretches Ta–O"}, {"frequency_cm-1": 446, "symmetry": "Bu", "allowed_in": "infrared", "gruneisen_parameter": null, "slope_cm-1_per_GPa": null, "kinetic_energy_and_motion": "O 92%"}, {"frequency_cm-1": 447, "symmetry": "Ag", "allowed_in": "Raman", "gruneisen_parameter": null, "slope_cm-1_per_GPa": null, "kinetic_energy_and_motion": "O 97%"}, {"frequency_cm-1": 449, "symmetry": "Au", "allowed_in": "infrared", "gruneisen_parameter": null, "slope_cm-1_per_GPa": null, "kinetic_energy_and_motion": "O 96%; stretches Ta–O"}, {"frequency_cm-1": 457, "symmetry": "Bu", "allowed_in": "infrared", "gruneisen_parameter": null, "slope_cm-1_per_GPa": null, "kinetic_energy_and_motion": "O 94%; stretches Ta–O"}, {"frequency_cm-1": 469, "symmetry": "Au", "allowed_in": "infrared", "gruneisen_parameter": null, "slope_cm-1_per_GPa": null, "kinetic_energy_and_motion": "O 98%; stretches Ta–O"}, {"frequency_cm-1": 474, "symmetry": "Ag", "allowed_in": "Raman", "gruneisen_parameter": null, "slope_cm-1_per_GPa": null, "kinetic_energy_and_motion": "O 99%; stretches Ta–O"}, {"frequency_cm-1": 520, "symmetry": "Bg", "allowed_in": "Raman", "gruneisen_parameter": null, "slope_cm-1_per_GPa": null, "kinetic_energy_and_motion": "O 99%; stretches Ta–O"}, {"frequency_cm-1": 535, "symmetry": "Bu", "allowed_in": "infrared", "gruneisen_parameter": null, "slope_cm-1_per_GPa": null, "kinetic_energy_and_motion": "O 93%"}, {"frequency_cm-1": 572, "symmetry": "Bg", "allowed_in": "Raman", "gruneisen_parameter": null, "slope_cm-1_per_GPa": null, "kinetic_energy_and_motion": "O 99%; stretches Ta–O"}, {"frequency_cm-1": 575, "symmetry": "Au", "allowed_in": "infrared", "gruneisen_parameter": null, "slope_cm-1_per_GPa": null, "kinetic_energy_and_motion": "O 98%; stretches Ta–O"}, {"frequency_cm-1": 591, "symmetry": "Au", "allowed_in": "infrared", "gruneisen_parameter": null, "slope_cm-1_per_GPa": null, "kinetic_energy_and_motion": "O 99%; stretches Ta–O"}, {"frequency_cm-1": 611, "symmetry": "Ag", "allowed_in": "Raman", "gruneisen_parameter": null, "slope_cm-1_per_GPa": null, "kinetic_energy_and_motion": "O 99%; stretches Ta–O"}, {"frequency_cm-1": 619, "symmetry": "Bg", "allowed_in": "Raman", "gruneisen_parameter": null, "slope_cm-1_per_GPa": null, "kinetic_energy_and_motion": "O 99%; stretches Ta–O"}, {"frequency_cm-1": 626, "symmetry": "Bu", "allowed_in": "infrared", "gruneisen_parameter": null, "slope_cm-1_per_GPa": null, "kinetic_energy_and_motion": "O 95%; stretches Ta–O"}, {"frequency_cm-1": 663, "symmetry": "Ag", "allowed_in": "Raman", "gruneisen_parameter": null, "slope_cm-1_per_GPa": null, "kinetic_energy_and_motion": "O 97%; stretches Ta–O"}, {"frequency_cm-1": 678, "symmetry": "Au", "allowed_in": "infrared", "gruneisen_parameter": null, "slope_cm-1_per_GPa": null, "kinetic_energy_and_motion": "O 96%; stretches Ta–O"}, {"frequency_cm-1": 697, "symmetry": "Bg", "allowed_in": "Raman", "gruneisen_parameter": null, "slope_cm-1_per_GPa": null, "kinetic_energy_and_motion": "O 97%; stretches Ta–O"}, {"frequency_cm-1": 817, "symmetry": "Bu", "allowed_in": "infrared", "gruneisen_parameter": null, "slope_cm-1_per_GPa": null, "kinetic_energy_and_motion": "O 99%; stretches Ta–O"}, {"frequency_cm-1": 860, "symmetry": "Bg", "allowed_in": "Raman", "gruneisen_parameter": null, "slope_cm-1_per_GPa": null, "kinetic_energy_and_motion": "O 100%; stretches Ta–O"}, {"frequency_cm-1": 871, "symmetry": "Au", "allowed_in": "infrared", "gruneisen_parameter": null, "slope_cm-1_per_GPa": null, "kinetic_energy_and_motion": "O 100%; stretches Ta–O"}, {"frequency_cm-1": 940, "symmetry": "Ag", "allowed_in": "Raman", "gruneisen_parameter": null, "slope_cm-1_per_GPa": null, "kinetic_energy_and_motion": "O 97%; stretches Ta–O"}, {"frequency_cm-1": 961, "symmetry": "Bg", "allowed_in": "Raman", "gruneisen_parameter": null, "slope_cm-1_per_GPa": null, "kinetic_energy_and_motion": "O 99%; stretches Ta–O"}], "bulk_modulus_GPa": 117, "percent_change_of_axes_for_1_percent_of_volume": {"a": 0.24, "b": 0.33, "c": 0.43}}, "structure": {"cell": {"a": 5.393, "b": 7.545, "c": 8.25, "beta": 92.55}, "sites": [["Bi", "2e", 0.0409, 0.25, 0.438], ["Ta", "2a", 0, 0, 0], ["Ta", "4f", 0.4729, 0.0062, 0.6995], ["O", "2e", 0.087, 0.25, 0.9838], ["O", "2e", 0.3518, 0.25, 0.6601], ["O", "2e", 0.435, 0.25, 0.3122], ["O", "4f", 0.1573, 0.5563, 0.789], ["O", "4f", 0.2664, 0.537, 0.4681], ["O", "4f", 0.3176, 0.55, 0.1228]], "relaxed_in": "r²SCAN", "starting_structure": "a calculated one from the Alexandria database"}, "ground_state": {"method": "r²SCAN", "program": "dft", "energy_above_hull_meV_per_atom": 11, "magnetic_order": "none"}, "notes_on_the_results": {"notes": ["The lines at 49, 57, 71, 86, 186, 267, 306, 318, 575, 591, 619, 626 and 663 cm⁻¹ move too unevenly on the two sides to have a single slope. Squeezing and stretching give Grüneisen parameters of 27.09 and 3.34 at 49 cm⁻¹; 6.86 and 0.07 at 57 cm⁻¹; 5.32 and 1.49 at 71 cm⁻¹; 5.03 and 1.47 at 86 cm⁻¹; 1.19 and −0.06 at 186 cm⁻¹; 0.97 and 0.36 at 267 cm⁻¹; 0.32 and −0.29 at 306 cm⁻¹; 1.09 and 0.57 at 318 cm⁻¹; 0.82 and 0.45 at 575 cm⁻¹; 0.61 and 0.11 at 591 cm⁻¹; 0.57 and 0.08 at 619 cm⁻¹; 0.77 and 0.44 at 626 cm⁻¹; 0.46 and 0.03 at 663 cm⁻¹. Any other figure for such a line is the mean of the two sides', and counts as no value.", "An imaginary frequency means that in r²SCAN the crystal would distort along that vibration. Moving the atoms along the vibration at 64i cm⁻¹ would lower the space group to P2_1.", "No shift counts as a value, since the structure is unstable as calculated.", "Its harmonic spectrum, by frozen waves, has a mode of 64i cm⁻¹ at Γ, so the crystal may distort at 0 K, and all of this is for the undistorted structure.", "The remaining notes are on the crystal's structure and ground state.", "Without spin–orbit coupling, a wide gap in r²SCAN of an oxide of Bi is typically within about 10% of the measured edge of absorption."]}, "run_times": {"this_property": ["r²SCAN relaxation in a fixed cell, 7 runs (26 atoms, 112 k-points): from 24 s (4 steps) to 42 s (7 steps) on 16 vCPUs (AMD EPYC), summing to 4.2 min.", "r²SCAN DFPT Γ-point phonons with their ground state, 3 runs (26 atoms, 24 k-points): 37 to 57 s each on 16 vCPUs (AMD EPYC), summing to 2.3 min.", "Together these used 1.7 vCPU-hours."]}}